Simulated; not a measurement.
{"formula": "CuGaSnSe4", "space_group": "I-4", "property": "quasiparticle band gap", "method": {"name": "G₀W₀ from r²SCAN with the DFT code's correction for the incomplete basis, without phonons or spin–orbit coupling, but for the values that name the coupling", "program": "The DFT code, with the basis correction from", "known_error": "In our tests on 40 compounds of Cu, G₀W₀ from r²SCAN with the basis correction and the self-energy's diagonal alone missed 26 measured band gaps by 0.3 eV on average (by 14% in the median) and by 0.8 at worst, and was too wide in 6 and too narrow in 20. It lay from 0.19 eV below to 0.78 eV above the 14 measured optical gaps, which excitons can lower, and differed from them by 7% in the median. Spin–orbit coupling was included in those tests."}, "notes": ["For the gap with spin–orbit coupling, each band edge is moved as the coupling moves it in r²SCAN."], "values": {"band_gap_eV": 1.48, "gap_type": "direct", "valence_top_at": "Γ", "conduction_bottom_at": "Γ", "least_direct_gap_eV": 1.48, "numerical_error_eV": 0.25, "quasiparticle_weight_at_valence_top": 0.71, "quasiparticle_weight_at_conduction_bottom": 0.77, "gap_between_the_same_states_in_r²SCAN_eV": 0.79, "gap_between_the_same_states_with_bare_exchange_eV": 8.0, "band_gap_with_spin_orbit_eV": 1.42, "least_direct_gap_with_spin_orbit_eV": 1.42}, "measured": ["Measured on CuGaSnSe4 (tetragonal): band gap 1.42 eV."], "structure": {"cell": {"a": 5.562, "c": 11.108}, "sites": [["Cu", "2a", 0, 0, 0], ["Ga", "2b", 0, 0, 0.5], ["Sn", "2c", 0, 0.5, 0.25], ["Se", "8g", 0.2249, 0.2737, 0.8746]], "relaxed_in": "r²SCAN+rVV10", "starting_structure": "a calculated one from the Materials Project"}, "ground_state": {"method": "r²SCAN+rVV10", "program": "dft", "energy_above_hull_meV_per_atom": 12, "band_gap_eV": 0.78, "band_gap_with_spin_orbit_eV": 0.71, "magnetic_order": "none"}, "notes_on_the_results": {"notes": ["G₀W₀ starts from r²SCAN without rVV10, whose gap on this structure is 0.79 eV.", "On 75 k-points, with the screening and the empty bands cut off at 100 eV, G₀W₀'s gap is an unconverged 1.23 eV between the final edge states. Extrapolating the mesh, from 32 and 75 points, changes that by +0.05 eV. The DFT code's own correction for the incomplete basis, taken from two further runs on that finer mesh, one without it and one with it and with the program's own choice of bands and screening cutoff, changes it by +0.20 eV. The numerical error is about ±0.25 eV, mostly from the basis. The basis's share of that error isn't measured for this crystal, but is taken as 40% of the correction, and at least 0.25 eV.", "The compact d levels of Cu converge very slowly with the basis in GW, so where they form a band edge, the gap rests on the DFT code's correction for that basis, and may be off by a few tenths of an eV.", "As is usual, this G₀W₀ takes only the self-energy's diagonal, and linearises the quasiparticle equation. The weights Z are from the runs without the basis correction.", "The DFT code gives the quasiparticle levels and their correction for the basis, and our own scripts extrapolate them in k-points and interpolate them onto a denser mesh of k-points."]}, "run_times": {"this_property": ["G₀W₀@r²SCAN quasiparticle energies with their ground state (7 atoms, 32 k-points, 445 bands, 100 eV screening cutoff): 32 s on 4 vCPUs (Intel Xeon).", "G₀W₀@r²SCAN quasiparticle energies with their ground state (7 atoms, 75 k-points, 445 bands, 100 eV screening cutoff): 18 s on 16 vCPUs (AMD EPYC).", "r²SCAN+rVV10 single point with band energies (7 atoms, 128 k-points, bands at 12 k-points): 18 s on 4 vCPUs (Intel Xeon).", "G₀W₀@r²SCAN quasiparticle energies without the basis correction, with their ground state (7 atoms, 75 k-points, 445 bands, 100 eV screening cutoff): 54 s on 4 vCPUs (Intel Xeon).", "G₀W₀@r²SCAN quasiparticle energies with the basis correction, with their ground state (7 atoms, 75 k-points, 288 bands, 100 eV screening cutoff): 51 s on 4 vCPUs (Intel Xeon).", "r²SCAN single point, 2 runs (7 atoms): 9 s (4×4×4 k-mesh) and 17 s (245 k-points) on 4 vCPUs (AMD EPYC).", "r²SCAN single point with band energies, 2 runs (7 atoms, 128 k-points): 12 s (bands at 3 k-points) and 30 s (bands at 126 k-points) on 4 vCPUs (AMD EPYC).", "r²SCAN+SOC single point with band energies (7 atoms, 5×5×5 k-mesh, with a search for the band edges over many further k-points): 19 s on 16 vCPUs (Intel Xeon).", "Together these used 25 vCPU-minutes."]}}